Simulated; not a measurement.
{"property": "core-level binding energies and their shifts (XPS)", "surface": "bare Al(111)", "species": "ZrCl4 (zirconium tetrachloride), adsorbed whole. Its Zr is bonded to 4 Al of the surface; 2 of its Cl are each bonded to 1 Al of the surface.", "structure_from": "r²SCAN+rVV10 in our DFT code relaxed it, after a search with a learned potential. It's the lowest structure found in which the adsorbate stays whole, and its reactions, which may lead lower, weren't searched for. In that functional it lies at -1.07 eV from the clean slab and the free adsorbate.", "series": ["Core levels after adsorption of compounds of Zr on bare Al(111), changing the ligands", "Core levels after adsorption of the compounds MCl4 on bare Al(111), changing the central atom M", "Core levels after adsorption of ZrCl4 on the close-packed faces of bare metals, changing the metal"], "slab": "The slab was cut from the bulk crystal, with 4 atomic layers. The lowest 2 are held at the bulk's places. Here its cell has 64 Al, Zr and 4 Cl in all, on 1.10 nm², which makes 0.91 of the added species per nm².", "definition": "A binding energy is the energy that takes one electron out of that atom's core shell, with the other electrons relaxed and the nuclei held, as in the main line of an X-ray photoelectron spectrum (XPS). It counts from the Fermi level. For a shift from a gas, the clean face's work function is added. A shift is this line less the other, so that a positive one is a higher binding energy. Its initial-state part is the change in the depth of the shell's Kohn–Sham level without a hole, and its final-state part is the rest, which is negative where the hole is better screened. Satellites, multiplets and vibrations are left out.", "method": "Plane-wave PAW DFT in VASP 6.6.1, in r²SCAN, RPBE and PBEsol, all on that one structure, with a cutoff of 450 eV, real-space projectors, Gaussian smearing of 0.15 eV, a Γ-centred 3×3 mesh, and the Coulomb kernel cut off across the vacuum. The PAW files are Al_GW, Zr_sv and Cl_GW. Each energy is the difference of two self-consistent total energies, with and without the hole (ΔSCF). The hole is spherical and has no spin, and the rest of the core is frozen. The runs have no spin. The electron goes to the Fermi level. Our own classical correction, for a charge and its mirror image with the calculated dipole, takes out the repulsion of the hole's periodic images. Charges are Bader's, from critic2, and count the hole's own. They're only a rough guide to a shift, since a hole makes its atom's basin swell, and the border between two atoms of one element moves easily. So a species' gain of Bader electrons overstates what the hole draws from the slab, most of all where its atom is bonded to the surface. A bond here is a distance within about 0.4 Å of the sum of two covalent radii.", "scale": "The calculation gives only differences, so each functional is made to match one measured line of each element, which no shift depends on: Zr 3d5/2 at 178.8 eV from the Fermi level in zirconium (as given by the X-Ray Data Booklet); Cl 2p3/2 at 207.39 eV in HCl gas (as given by Beach, 1985); Al 2p3/2 at 72.7 eV from the Fermi level in aluminium (as given by Preobrajenski et al., 2021).", "known_errors": "Our lab check was on faces of metals, clean and with atoms or small molecules. r²SCAN missed 19 measured shifts of the substrate's own top atoms by 0.07 eV on average, or 20% of their mean size (RPBE by 0.06 eV and PBEsol by 0.06 eV), and by 0.1 at most, and had the right sign in 15 of the 15 of 0.2 eV or more. It missed 34 binding energies by 0.20 eV on average, or 0.05% (RPBE by 0.26 eV and PBEsol by 0.27 eV), and by 0.7 at most. In a change of those from one species or surface to another it missed by 0.29 eV, or 23% of the changes' mean size. That met our own marks. It had no case like this one, with such a species on this sort of substrate, so these values' errors may be larger. A transition metal's own line in a compound is less sure: r²SCAN missed 6 measured shifts of Ti, Cr, Fe and Co between gases by 0.45 eV on average, or 18% (HSE06 by 0.30 eV). The scale of Zr is set in a metallic crystal, and carries over to other materials less well. On such scales r²SCAN's binding energies of gases were off from measurements by -0.1 to +0.1 eV for Sn, -1.2 to -0.3 eV for Ti, -1.1 to -0.3 eV for Cr, +0.3 to +0.4 eV for Fe and +0.2 to +0.9 eV for Co (at most 0.3%), and no other element was tested. A distance between such a line and another element's has that error too, and shifts between like compounds should be surer. On the molecules by which we chose the PAW files, r²SCAN's shifts differed on average from those of all-electron PySCF, whose whole core relaxes, by 0.05 eV for Zr (2%; 4 molecules; 0.05 eV in the final-state part alone), 0.09 eV for Cl (3%; 7 molecules; 0.03 eV in the final-state part alone) and 0.15 eV for Al (6%; 6 molecules; 0.09 eV in the final-state part alone). In tests on Al, Cu or Ru, a line moved by 0.02 eV on average and 0.07 at most with the holes twice as far apart, at the same coverage (6 holes, in PBEsol); by 0.01 eV on average and 0.02 at most with a finer k-mesh (6 holes, in PBEsol); by 0.04 eV on average and 0.14 at most with a cutoff of 600 eV and exact projectors (6 holes, in r²SCAN). At the top of a tall species the holes' distance moved one by 0.11 eV. No thicker slab of a metal was tested. No shift of a surface species from a free molecule was checked against measurements, and such a one also has the error of the face's vacuum level. The lines are for this coverage, and include the field of the species in the other cells. In three PBEsol tests outside metals, a quarter of the coverage moved a line by 0.14 to 0.37 eV, or 14 to 27% of the species' change to the vacuum level. A line also depends on its structure: bonds 0.02 Å shorter moved one molecule's Hf 4f by 0.22 eV.", "substrate": {"about": "Its own lines are of a hole in a supercell of 64 atoms of the bulk crystal, at the slab's calculated lattice. The scales' crystals have lattices of their own, so even a pure metal's line can differ a little from the one that sets its scale.", "binding_energy_eV": {"Al 2p3/2": {"r²SCAN": 72.65, "RPBE": 72.64, "PBEsol": 72.64}}, "clean_face's_work_function_eV": {"r²SCAN": 4.07, "RPBE": 3.97, "PBEsol": 4.1}, "work_function_with_the_species_in_r²SCAN_eV": 4.98}, "lines": [{"line": "Zr 3d5/2", "atom": "Zr1", "which_is": "Zr in ZrCl4, bonded to 4 Cl, and to 4 Al of the surface", "atoms_like_it_with_itself": 1, "bond_lengths_ang": {"Cl": [2.39, 2.4, 2.58, 2.59], "surface Al": [2.89, 2.9, 3.18, 3.24]}, "height_over_the_clean_face's_outermost_heavy_atom_ang": 2.5, "binding_energy_eV": {"r²SCAN": 180.35, "RPBE": 180.23, "PBEsol": 180.18}, "shifts": [{"from": "free ZrCl4's Zr bonded to 4 Cl", "eV": {"r²SCAN": -4.93, "RPBE": -4.79, "PBEsol": -4.67}, "initial-state_part_in_r²SCAN_eV": -1.48, "final-state_part_in_r²SCAN_eV": -3.45}], "in_r²SCAN": {"bader_charge_without_and_with_the_hole_e": [1.88, 1.33], "species'_gain_of_bader_electrons_with_the_hole": 1.37, "correction_for_the_hole's_images_already_included_eV": 0.0}}, {"line": "Cl 2p3/2", "atom": "Cl2", "which_is": "Cl in ZrCl4, bonded to Zr, and to Al of the surface", "atoms_like_it_with_itself": 2, "bond_lengths_ang": {"Zr": [2.58], "surface Al": [2.35]}, "height_over_the_clean_face's_outermost_heavy_atom_ang": 2.7, "binding_energy_eV": {"r²SCAN": 198.9, "RPBE": 198.89, "PBEsol": 198.95}, "shifts": [{"from": "free ZrCl4's Cl bonded to Zr", "eV": {"r²SCAN": -3.03, "RPBE": -3.03, "PBEsol": -2.96}, "initial-state_part_in_r²SCAN_eV": -0.63, "final-state_part_in_r²SCAN_eV": -2.4}], "in_r²SCAN": {"bader_charge_without_and_with_the_hole_e": [-0.8, -0.12], "species'_gain_of_bader_electrons_with_the_hole": 0.55, "correction_for_the_hole's_images_already_included_eV": -0.02}}, {"line": "Cl 2p3/2", "atom": "Cl3", "which_is": "Cl in ZrCl4, bonded to Zr", "atoms_like_it_with_itself": 2, "bond_lengths_ang": {"Zr": [2.39]}, "height_over_the_clean_face's_outermost_heavy_atom_ang": 3.5, "binding_energy_eV": {"r²SCAN": 198.27, "RPBE": 198.3, "PBEsol": 198.35}, "shifts": [{"from": "free ZrCl4's Cl bonded to Zr", "eV": {"r²SCAN": -3.66, "RPBE": -3.63, "PBEsol": -3.56}, "initial-state_part_in_r²SCAN_eV": -1.47, "final-state_part_in_r²SCAN_eV": -2.19}], "in_r²SCAN": {"bader_charge_without_and_with_the_hole_e": [-0.64, 0.0], "species'_gain_of_bader_electrons_with_the_hole": 0.7, "correction_for_the_hole's_images_already_included_eV": -0.05}}, {"line": "Al 2p3/2", "atom": "Al4", "which_is": "surface Al bonded to 6 Al, and to Cl and Zr of the species", "atoms_like_it_with_itself": 2, "bond_lengths_ang": {"Al": [2.82, 2.84, 2.85, 2.87, 2.87, 2.89], "species Cl": [2.35], "species Zr": [3.18]}, "height_over_the_clean_face's_outermost_heavy_atom_ang": 0.3, "binding_energy_eV": {"r²SCAN": 73.13, "RPBE": 73.13, "PBEsol": 73.13}, "shifts": [{"from": "the substrate's own line", "eV": {"r²SCAN": 0.48, "RPBE": 0.49, "PBEsol": 0.48}, "initial-state_part_in_r²SCAN_eV": 0.46, "final-state_part_in_r²SCAN_eV": 0.02}], "in_r²SCAN": {"bader_charge_without_and_with_the_hole_e": [0.58, -0.62], "correction_for_the_hole's_images_already_included_eV": 0.0}}, {"line": "Al 2p3/2", "atom": "Al5", "which_is": "surface Al bonded to 9 Al, and to Zr of the species", "atoms_like_it_with_itself": 2, "bond_lengths_ang": {"Al": "2.78 to 2.91", "species Zr": [2.89]}, "height_over_the_clean_face's_outermost_heavy_atom_ang": 0.0, "binding_energy_eV": {"r²SCAN": 72.42, "RPBE": 72.47, "PBEsol": 72.49}, "shifts": [{"from": "the substrate's own line", "eV": {"r²SCAN": -0.23, "RPBE": -0.17, "PBEsol": -0.15}, "initial-state_part_in_r²SCAN_eV": -0.26, "final-state_part_in_r²SCAN_eV": 0.03}], "in_r²SCAN": {"bader_charge_without_and_with_the_hole_e": [-0.13, -1.57], "correction_for_the_hole's_images_already_included_eV": 0.0}}], "agreement_of_the_functionals": {"shifts_whose_sign_they_agree_on": 5, "shifts_whose_sign_they_disagree_on": 0, "their_mean_span": "0.10 eV, or 4% of the shifts' mean size"}, "clean_face's_top_atoms'_binding_energies_in_r²SCAN_eV": ["Al bonded to 9 Al, 0.0 Å deep: 72.58", "Al bonded to 12 Al, 2.3 Å deep: 72.63"], "structure": {"about": "In Å, with z along the outward normal. The atoms with lines are numbered, and the rest of the species and the slab's nearest atoms follow.", "cell_ang": [[11.281, 0.0, 0.0], [-5.641, 9.77, 0.0], [0.0, 0.0, 21.0]], "atoms": ["Zr1 0.00 0.00 0.00", "Cl2 -2.26 -1.24 0.20", "Cl3 1.04 -1.92 0.98", "Al4 -2.04 -1.16 -2.14", "Al5 0.77 -1.22 -2.50", "Cl 2.26 1.25 0.23", "Cl -1.07 1.93 0.95", "Al 2.13 1.22 -2.11", "Al 0.77 -2.81 -4.78", "Al 2.17 -0.35 -4.75", "Al -0.67 -0.37 -4.75", "Al 2.19 -3.64 -2.45", "Al 3.60 -1.21 -2.48", "Al -0.68 1.29 -2.51", "Al -0.65 -3.67 -2.47", "Al -4.87 -1.18 -2.49", "Al -3.47 -3.62 -2.49", "Al -3.51 1.29 -2.48", "Al -2.05 -2.78 -4.76", "Al -3.45 -0.37 -4.76"]}, "run_times": ["the ground state of a slab in VASP, in PBEsol and then RPBE and then r²SCAN (69 atoms): 498 s on 16 vCPUs (AMD EPYC).", "a core hole of a slab in VASP, in PBEsol and then RPBE and then r²SCAN, 5 runs (69 atoms): 321 to 533 s each on 16 vCPUs (AMD EPYC)."]}